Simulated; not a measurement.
{"formula": "Cs4Br3Cl", "space_group": "Cmmm", "property": "refractive index and optical absorption", "method": {"name": "r²SCAN+rVV10 by independent particles, moved to HSE06's gap, without excitons, local fields, phonons or spin–orbit coupling", "program": "dft", "known_error": "In our tests on 54 crystals with direct gaps over 1.2 eV, it missed the refractive index measured below the gap by 3% on average, while Abbe numbers were about a quarter too high, and absorption near the edge was often only half the measured."}, "notes": ["The onsets rest on HSE06's gap, which is too narrow in such halides, and leave out excitons, which lower a real edge and so take back part of that error. In our tests on five, that gap lay from 1.5 eV under the measured edge of absorption to 0.3 above it.", "The remaining notes are on the crystal's structure and ground state.", "The gap of a halide in r²SCAN+rVV10 is typically 25 to 35% too narrow, by our tests."], "caution": "Some of these results are doubtful; see the notes after them.", "structure": {"cell": {"a": 10.111, "b": 14.298, "c": 5.055}, "sites": [["Cs", "4g", 0.2417, 0, 0], ["Cs", "4j", 0, 0.2457, 0.5], ["Br", "2c", 0.5, 0, 0.5], ["Br", "4e", 0.25, 0.25, 0], ["Cl", "2d", 0, 0, 0.5]], "relaxed_in": "r²SCAN+rVV10", "starting_structure": "a calculated one from the Alexandria database"}, "values": {"refractive_index_at_long_wavelengths": 1.61, "electronic_permittivity": 2.59, "refractive_index_at_589_nm": 1.63, "birefringence_at_long_wavelengths": 0.0, "birefringence_at_589_nm": 0.001, "abbe_number": 40, "onset_of_direct_absorption_at_1_per_μm_eV": 5.68, "onset_above_band_gap_eV": 0.03, "onset_of_direct_absorption_at_10_per_μm_eV": 6.19, "direct_absorption_at_589_nm_per_μm": 0, "efficiency_of_an_ideal_solar_cell_0.5_μm_thick_by_direct_absorption_percent": 0.0}, "ground_state": {"method": "r²SCAN+rVV10", "program": "dft", "energy_above_hull_meV_per_atom": 44, "magnetic_order": "none"}, "notes_on_the_results": {"notes": ["Every transition is moved up by 0.71 eV, which makes the least direct gap 5.65 eV, as in HSE06. That is also its band gap.", "The transition across r²SCAN+rVV10's least direct gap, at Γ, is allowed: its Kane energy 2|p|²/m is 5.29 eV, as a mean over polarisations (4.6 along a, 5.7 along b and 5.6 along c). That is summed over the 4 transitions within about 0.03 eV of the lowest.", "The polarisations' onsets lie close together: their spread, from where one reaches 1 per μm to where all do, is 0.02 eV.", "Up to 13 eV, the mean ε₂, smoothed by 0.1 eV, has peaks of 2.9 at 8.0 eV, 3.7 at 9.3 eV and 3.3 at 10.3 eV.", "Spin–orbit coupling, which is left out, narrows the least direct gap by 0.17 eV, and may move the onsets by as much."]}, "run_times": {"this_property": ["HSE06 single point (8 atoms, 16 k-points): 6 s on 16 vCPUs (AMD EPYC).", "r²SCAN+rVV10 single point with independent-particle optics (8 atoms, 54 k-points, 93 bands, k·p interpolation between the k-points): 55 s on 4 vCPUs (Intel Xeon).", "r²SCAN+rVV10 single point with independent-particle optics (8 atoms, 54 k-points, 1 k-point for the optics, 32 empty bands): 32 s on 4 vCPUs (Intel Xeon).", "Together these used 7.4 vCPU-minutes."]}}